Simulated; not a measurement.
{"formula": "BaSrAuIn", "space_group": "Amm2", "property": "orbital make-up of the electronic states", "method": {"name": "r²SCAN, with Löwdin's projections of the states", "program": "our DFT code", "known_error": "In our tests on 61 crystals, our DFT code and VASP agreed within 0.05 eV on a centre and 1 point on a share nine times in ten, but another choice of orbitals often changes a share by 10 to 60% of itself, and typically moves a centre by 0.1 eV, or by 0.3 for an early metal's d and 0.7 for a metal's p."}, "notes": ["Our DFT code projects the states on free atoms' orbitals, made orthogonal by Löwdin's method, and our own script averages over energy, so counts and shares are approximate.", "A shell's centre is the mean energy of the middle 80% of its filled states, over all its element's atoms, and its marks are the means around their 10% and 90% points. Its count includes its share of the bonds, so a formally empty shell has one too.", "Energies are from the Fermi level, and states are counted down to −12 eV, or −17 for Ba 5p, In 5s and In 5p. A shell may have gaps between its marks, so its centre is a mean and needn't be a level. Weight in a distant band can pull a mark far out, and the centre too.", "Densities of states are of both spins, and are converged to about 5%, except beside narrow peaks and in dips. Those at the Fermi level are averaged over about 0.1 eV, so beside a steep edge they take in its tail.", "The rest of the states lies in shells that aren't named, such as most elements' outer s, or in no orbital, as between the atoms. Most metals' empty p shells aren't projected on, so their neighbours' counts and shares take in part of that weight.", "The empty d shells of Ba and Sr are projected on for the shares, and not for the counts.", "The d shells of Ba and Sr are wide enough to take in part of the neighbours' states, so their weight at the Fermi level can be too high.", "These states are calculated without spin–orbit coupling, which would split Au 5d, Ba 5p and In 5p."], "values": {"filled_shells": {"Ba 5p": {"electrons_per_atom": 6.0, "centre_eV": -14.16, "lower_mark_eV": -14.3, "upper_mark_eV": -14.1}, "Au 5d": {"electrons_per_atom": 9.8, "centre_eV": -4.51, "lower_mark_eV": -4.7, "upper_mark_eV": -4.1}, "In 5s": {"electrons_per_atom": 1.7, "centre_eV": -5.29, "lower_mark_eV": -6.6, "upper_mark_eV": -2.3}, "In 5p": {"electrons_per_atom": 3.0, "centre_eV": -1.43, "lower_mark_eV": -4.6, "upper_mark_eV": -0.2}}, "states_at_the_fermi_level_per_eV_per_atom": 0.75, "mean_states_per_eV_per_atom_in_ranges_from_the_fermi_level": {"−1.5 to 0 eV": 0.58, "−0.3 to 0 eV": 0.83, "0 to 0.3 eV": 0.83, "0 to 1.5 eV": 0.86}, "shares_at_the_fermi_level_percent": {"In 5p": 36, "Ba 5d": 25, "Sr 4d": 21, "Au 5d": 2, "In 5s": 1, "the rest": 15}, "states_at_the_fermi_level_per_eV_per_atom_of_its_element": {"Ba 5d": 0.76, "Sr 4d": 0.62, "Au 5d": 0.064, "In 5s": 0.022, "In 5p": 1.09}}, "structure": {"cell": {"a": 4.928, "b": 4.601, "c": 12.51}, "sites": [["Ba", "2a", 0, 0, 0], ["Sr", "2b", 0.5, 0, 0.2814], ["Au", "2b", 0.5, 0, 0.5906], ["In", "2a", 0, 0, 0.7123]], "relaxed_in": "r²SCAN", "starting_structure": "a calculated one from the Alexandria database"}, "ground_state": {"method": "r²SCAN", "program": "our DFT code", "energy_above_hull_meV_per_atom": 100, "magnetic_order": "none"}, "notes_on_the_results": {"notes": ["Within 1.5 eV of the Fermi level the density of states, per eV and atom and averaged over about 0.1 eV, is highest (1.03) at +0.35 eV. Within 1.5 eV of the Fermi level it is lowest (0.32) at the lower end of that range."]}, "run_times": {"this_property": ["Our DFT code, r²SCAN single point with density of states, 2 runs (4 atoms, 448 k-points, 2,925-point k-mesh for the density of states): 16 s each on 16 vCPUs (AMD EPYC).", "Of these, the runs added for the analysis of the shells (methods run: r²SCAN) used 4.3 vCPU-minutes.", "Of these, the runs added for the analysis of the Fermi level (methods run: r²SCAN) used 4.3 vCPU-minutes.", "A calculation may also rest on runs that weren't added for it."]}}